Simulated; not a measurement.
{"formula": "RbAgTc2O8", "space_group": "C2/m", "property": "band gap", "method": {"name": "HSE06, without phonons or spin–orbit coupling, but for the values that name the coupling", "program": "dft", "known_error": "In our tests on 25 oxides of early transition metals to which it gave 2 to 4 eV, HSE06 missed the measured gap, mostly an edge of absorption, by 0.4 eV on average, and was usually too wide."}, "notes": ["Coordinates of k are in the reciprocal axes of the conventional cell."], "caution": "The crystal's structure or ground state is in some doubt; see the notes after the results.", "values": {"band_gap_eV": 3.25, "gap_type": "indirect", "valence_top_at": "zone-boundary point k = (0.5, 0.5, 0)", "conduction_bottom_at": "zone-boundary point k = (0.5, 0.5, −0.5)", "least_direct_gap_eV": 3.29, "least_direct_gap_at": "zone-boundary point k = (0.5, 0.5, −0.5)", "band_gap_with_spin_orbit_eV": 3.22}, "structure": {"cell": {"a": 10.53, "b": 5.789, "c": 7.222, "beta": 113.66}, "sites": [["Rb", "2a", 0, 0, 0], ["Ag", "2d", 0, 0.5, 0.5], ["Tc", "4i", 0.2149, 0, 0.6773], ["O", "4i", 0.1611, 0, 0.4201], ["O", "4i", 0.3924, 0, 0.7854], ["O", "8j", 0.1492, 0.2411, 0.7484]], "relaxed_in": "r²SCAN", "starting_structure": "a calculated one from the Alexandria database"}, "ground_state": {"method": "r²SCAN", "program": "dft", "energy_above_hull_meV_per_atom": 30, "band_gap_eV": 2.17, "magnetic_order": "none"}, "notes_on_the_results": {"notes": ["The gap with spin–orbit coupling is HSE06's, less the 0.03 eV that the coupling takes from the gap in r²SCAN on this structure.", "The remaining notes are on the crystal's structure and ground state.", "The crystal's relaxation moved far from the starting structure."]}, "run_times": {"this_property": ["HSE06 single point with band energies (12 atoms, 48 k-points, bands at 3 k-points): 25 s on 16 vCPUs (Intel Xeon).", "r²SCAN+SOC single point with band energies (12 atoms, 48 k-points, with a search for the band edges over many further k-points): 10 s on 16 vCPUs (AMD EPYC).", "Together these used 9.3 vCPU-minutes.", "Of these, the runs added for a study of the band edges with spin–orbit coupling (methods run: r²SCAN+SOC) used 2.7 vCPU-minutes.", "A calculation may also rest on runs that weren't added for it."]}}